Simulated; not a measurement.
{"material": "MoB on CdSe(10-10)", "family": "metallic compounds on III–V and II–VI semiconductors", "design": {"semiconductor": "CdSe", "face": "(10-10)", "contact": "MoB"}, "name": "MoB on CdSe(10-10)", "semiconductor": "CdSe", "semiconductor_face": "(10-10)", "contact": "MoB", "contact_structure": "relaxed from COD 9008953", "contact_space_group": "I4_1/amd", "spin": "none, so any magnetic order is left out", "terminating_element": null, "segregated_element": null, "method": "Periodic cells of alternating semiconductor and contact, each with two interfaces and its own orientation of the contact, which takes the strain. The learned potential PET-MAD chose each cell's endings and arrangement. Our DFT code then relaxed all but the semiconductor's middle in r²SCAN (PAW, 480 eV). A barrier joins r²SCAN's Fermi level to the bulk's HSE06 band edges through the electrostatic potential in that middle, with spin–orbit coupling in the valence edge. It and the interface energy are means of the cell's two interfaces. The interface energy is against the bulk semiconductor and the strained contact, whose strain energy is the learned potential's, at the chemical potentials given, which are in the middle of any range that is left free, and against the pure element for any added atoms. That with no reservoir has each cell at the potentials that favour it least, of those that the two crystals allow. A relaxation has settled once its forces are under 0.12 eV/Å and the next step promises under 0.03 eV, or once they are under 0.35 eV/Å and two steps have gained under 0.03 eV.", "check_against_measurements": {"summary": "This method failed its comparison with measurements on such contacts. Against 47 published barriers of cleanly laid contacts on III–V crystals, nearly all pure metals and two on an antimony-covered face, it was 0.30 eV off (root mean square), and 0.19 eV too low on average. The difference between two contacts on one crystal was 0.22 eV off, which is worse than the 0.17 eV of predicting none, though the difference between two semiconductors under one metal did beat that. These compounds, the ordered alloys and interface energies are unchecked. So these values are this method's, and aren't known to be a real contact's.", "properties": {}}, "notes": ["every interface is clean and at 0 K; the search lets the outer 3 to 4 Å of each crystal mix, which for a reactive metal can take up most or all of the contact, as that may be only 11 Å thick", "the search is short and can miss the lowest arrangement, and the barriers have no image lowering or band bending", "the k-mesh is shifted to leave out the zone's centre, so states at a band's very edge aren't sampled; a negative barrier means that the Fermi level lies in the band, and its size is rough", "VASP supplied the band edges' small steps from the k-mesh to the true extrema, and the spin–orbit shift", "the comparison with measurements above has no II–VI crystal; in a separate one, electron barriers on ZnS, ZnTe and CdTe were nearly 0.4 eV too low"], "caution": "Some of these results are doubtful; see the notes after them.", "electron_barrier_eV": -0.1, "hole_barrier_eV": 1.52, "hse06_band_gap_eV": 1.41, "interface_energy_J_per_m2": 1.74, "interface_energy_with_no_reservoir_J_per_m2": 2.07, "values_are": "means over the cells", "cells_without_a_result": 0, "barrier_standard_error_eV": 0.1, "barrier_standard_error_is": "from the 0.14 eV by which such a contact's cells usually scatter", "chemical_potentials_against_the_elements_eV": {"Cd": -0.76, "Se": -0.76, "Mo": -0.53, "B": -0.53}, "cells": [{"contact_face": "(001)", "contact_strains_percent": [1.9, -6.5], "area_angstrom2": 92.4, "formula": "B60Cd36Mo60Se42", "electron_barrier_eV": -0.1, "hole_barrier_eV": 1.52, "interface_energy_J_per_m2": 1.7, "depth_of_the_deepest_atom_whose_bonding_differs_from_the_bulks_angstrom": 4.2, "k_mesh": [4, 2, 1], "largest_force_eV_per_angstrom": 0.084, "relaxation_settled": true, "thickest_mixed_layer_angstrom": 0.0, "contact_atoms": 120, "contact_atoms_over_3.6_angstrom_from_the_semiconductors": 81, "structure_from_the_learned_potential": {"lattice_angstrom": [[4.346, 7.089, 0.0], [-8.692, 7.089, 0.0], [-3.099, 1.367, 36.924]], "species": ["Mo", "Mo", "Mo", "Mo", "Mo", "Mo", "Mo", "Mo", "Mo", "Mo", "B", "B", "B", "B", "B", "B", "B", "B", "B", "B", "B", "B", "B", "B", "B", "B", "B", "B", "B", "B", "Mo", "Mo", "Mo", "Mo", "Mo", "Mo", "Mo", "Mo", "Mo", "Mo", "Se", "Se", "Se", "Se", "Se", "Se", "Se", "Cd", "Cd", "Cd", "Se", "Se", "Cd", "Se", "Cd", "Cd", "Cd", "Se", "Cd", "Se", "Cd", "Se", "Cd", "Se", "Cd", "Se", "Cd", "Se", "Cd", "Se", "Cd", "Se", "Cd", "Se", "Cd", "Se", "Cd", "Se", "Cd", "Se", "Cd", "Se", "Cd", "Se", "Cd", "Se", "Cd", "Se", "Cd", "Se", "Cd", "Se", "Cd", "Se", "Cd", "Se", "Cd", "Se", "Cd", "Se", "Cd", "Se", "Cd", "Se", "Cd", "Cd", "Cd", "Se", "Se", "Se", "Cd", "Se", "Se", "Cd", "Cd", "Se", "Se", "Se", "Mo", "Mo", "Mo", "Mo", "Mo", "Mo", "Mo", "Mo", "Mo", "Mo", "B", "B", "B", "B", "B", "B", "B", "B", "B", "B", "B", "B", "B", "B", "B", "B", "B", "B", "B", "B", "Mo", "Mo", "Mo", "Mo", "Mo", "Mo", "Mo", "Mo", "Mo", "Mo", "Mo", "Mo", "Mo", "Mo", "Mo", "Mo", "Mo", "Mo", "Mo", "Mo", "B", "B", "B", "B", "B", "B", "B", "B", "B", "B", "B", "B", "B", "B", "B", "B", "B", "B", "B", "B", "Mo", "Mo", "Mo", "Mo", "Mo", "Mo", "Mo", "Mo", "Mo", "Mo"], "cartesian_positions_angstrom": [[-4.871, 8.566, -15.568], [-1.019, 6.416, -15.567], [-7.976, 7.843, -15.555], [-3.124, 2.886, -15.552], [2.079, 7.154, -15.548], [-1.886, 9.264, -15.546], [-5.759, 11.392, -15.542], [-0.144, 3.577, -15.536], [-2.743, 12.094, -15.529], [-4.001, 5.732, -15.522], [0.09, 8.203, -14.901], [-6.864, 9.621, -14.87], [0.965, 5.354, -14.861], [-5.973, 6.775, -14.841], [-0.764, 11.049, -14.836], [-4.694, 13.156, -14.772], [-3.818, 10.322, -14.761], [-1.223, 1.832, -14.718], [-2.084, 4.66, -14.708], [-2.923, 7.486, -14.694], [0.558, 6.794, -13.951], [-6.428, 8.198, -13.949], [-0.316, 9.627, -13.941], [1.41, 3.939, -13.85], [-5.596, 5.354, -13.813], [-4.259, 11.74, -13.8], [3.561, 7.493, -13.795], [-3.37, 8.885, -13.769], [-1.65, 3.252, -13.743], [-2.48, 6.088, -13.729], [-0.5, 5.047, -13.073], [-5.332, 9.922, -13.058], [-7.546, 6.469, -13.059], [-1.266, 7.859, -13.033], [2.472, 5.733, -13.021], [-3.652, 4.328, -13.018], [-2.298, 10.644, -13.017], [0.347, 2.154, -13.018], [-4.518, 7.109, -13.008], [1.585, 8.544, -12.967], [-6.406, 8.128, -11.389], [-0.43, 9.735, -11.377], [0.494, 6.679, -11.328], [-3.86, 10.448, -11.01], [-4.671, 13.122, -11.012], [-1.156, 1.717, -10.957], [-4.306, 5.7, -10.909], [1.456, 3.906, -10.92], [-1.814, 4.399, -10.619], [-2.862, 7.963, -10.601], [2.09, 4.207, -8.362], [-2.156, 11.389, -8.258], [-2.095, 7.198, -8.088], [-2.126, 4.521, -8.025], [2.168, 6.798, -8.007], [-6.49, 6.779, -7.704], [-0.032, 10.7, -6.913], [0.114, 8.009, -6.907], [-4.28, 10.678, -6.923], [-4.361, 8.012, -6.866], [-0.004, 3.516, -6.866], [-0.035, 0.831, -6.955], [0.0, 7.088, -4.391], [0.0, 4.424, -4.391], [-4.346, 7.088, -4.391], [-4.346, 4.424, -4.391], [-4.346, 14.177, -4.391], [-4.346, 11.513, -4.391], [-2.173, 3.544, -3.136], [2.173, 7.968, -3.136], [-2.173, 10.633, -3.136], [-2.173, 7.968, -3.136], [-6.519, 10.633, -3.136], [-6.519, 7.968, -3.136], [2.173, 7.088, -0.627], [2.173, 4.424, -0.627], [-2.173, 7.088, -0.627], [-2.173, 4.424, -0.627], [-6.519, 7.088, -0.627], [-2.173, 11.513, -0.627], [0.0, 3.544, 0.627], [0.0, 0.879, 0.627], [0.0, 10.633, 0.627], [0.0, 7.968, 0.627], [-4.346, 10.633, 0.627], [-4.346, 7.968, 0.627], [-4.346, 14.177, 3.136], [-4.346, 11.513, 3.136], [0.0, 7.088, 3.136], [0.0, 4.424, 3.136], [-4.346, 7.088, 3.136], [-4.346, 4.424, 3.136], [-6.519, 10.633, 4.391], [-6.519, 7.968, 4.391], [-2.173, 3.544, 4.391], [2.173, 7.968, 4.391], [-2.173, 10.633, 4.391], [-2.173, 7.968, 4.391], [-6.59, 7.034, 6.805], [-2.241, 11.494, 6.859], [2.104, 7.089, 6.936], [2.076, 4.4, 6.962], [-2.084, 7.112, 6.868], [-2.007, 4.42, 6.959], [0.046, 3.138, 8.114], [-4.315, 3.731, 7.958], [-4.432, 10.537, 8.046], [-4.359, 7.887, 8.017], [-0.068, 8.184, 8.178], [0.026, 0.514, 8.317], [-1.187, 8.582, 10.56], [-4.598, 4.638, 10.557], [-3.601, 11.057, 10.558], [-7.165, 6.89, 10.565], [-4.072, 7.712, 10.613], [1.177, 2.687, 10.886], [-0.227, 5.703, 10.992], [-2.305, 2.058, 11.02], [0.108, 10.286, 12.621], [-3.031, 9.59, 12.629], [-5.17, 6.006, 12.661], [-0.395, 1.188, 12.67], [-3.882, 12.37, 12.681], [1.641, 4.58, 12.683], [-2.064, 6.719, 12.705], [-6.067, 8.842, 12.716], [0.907, 7.439, 12.754], [-1.261, 3.918, 12.767], [2.868, 6.38, 13.339], [-1.914, 11.337, 13.413], [-5.003, 10.62, 13.428], [-4.079, 7.794, 13.435], [-3.195, 4.966, 13.44], [-1.038, 8.522, 13.443], [-7.155, 7.081, 13.452], [-2.355, 2.134, 13.566], [0.671, 2.844, 13.59], [-0.176, 5.671, 13.605], [-5.422, 12.056, 14.35], [-1.48, 9.927, 14.37], [-3.654, 6.383, 14.39], [-6.698, 5.672, 14.393], [-4.507, 9.211, 14.398], [2.444, 7.782, 14.425], [-2.799, 3.55, 14.461], [-7.552, 8.493, 14.469], [-0.62, 7.102, 14.475], [0.257, 4.259, 14.528], [-4.742, 4.604, 15.162], [-3.441, 10.989, 15.159], [-4.326, 13.823, 15.164], [-2.565, 8.154, 15.18], [-5.594, 7.438, 15.195], [-6.453, 10.279, 15.208], [0.469, 8.855, 15.22], [1.374, 6.035, 15.226], [-0.835, 2.468, 15.23], [-1.72, 5.317, 15.229], [0.259, 4.254, 17.038], [-7.562, 8.501, 17.029], [-6.702, 5.667, 17.014], [-3.659, 6.38, 17.026], [-2.792, 3.546, 17.034], [2.434, 7.795, 17.044], [-5.377, 12.053, 17.03], [-4.514, 9.218, 17.022], [-1.486, 9.926, 17.018], [-0.616, 7.088, 17.038], [-0.827, 2.479, 17.792], [-4.301, 13.822, 17.787], [-3.435, 10.988, 17.784], [-4.748, 4.609, 17.768], [0.47, 8.86, 17.779], [1.346, 6.022, 17.782], [-6.474, 10.276, 17.771], [-5.611, 7.44, 17.767], [-2.568, 8.15, 17.778], [-1.702, 5.315, 17.789], [0.692, 2.832, 18.793], [-7.13, 7.085, 18.786], [-1.92, 11.342, 18.786], [-3.222, 4.965, 18.792], [-2.349, 2.126, 18.8], [2.872, 6.378, 18.801], [-4.954, 10.634, 18.794], [-4.088, 7.797, 18.787], [-1.052, 8.507, 18.794], [-0.18, 5.669, 18.8], [-1.267, 3.899, 19.546], [-0.389, 1.061, 19.549], [-3.865, 12.408, 19.546], [-5.179, 6.026, 19.53], [0.038, 10.283, 19.527], [0.909, 7.442, 19.538], [1.784, 4.607, 19.533], [-6.043, 8.857, 19.529], [-3.002, 9.568, 19.537], [-2.136, 6.732, 19.544]]}, "structure_relaxed_in_r2scan": {"lattice_angstrom": [[4.346, 7.089, 0.0], [-8.692, 7.089, 0.0], [-3.109, 1.342, 36.89]], "species": ["Mo", "Mo", "Mo", "Mo", "Mo", "Mo", "Mo", "Mo", "Mo", "Mo", "B", "B", "B", "B", "B", "B", "B", "B", "B", "B", "B", "B", "B", "B", "B", "B", "B", "B", "B", "B", "Mo", "Mo", "Mo", "Mo", "Mo", "Mo", "Mo", "Mo", "Mo", "Mo", "Se", "Se", "Se", "Se", "Se", "Se", "Se", "Cd", "Cd", "Cd", "Se", "Se", "Cd", "Se", "Cd", "Cd", "Cd", "Se", "Cd", "Se", "Cd", "Se", "Cd", "Se", "Cd", "Se", "Cd", "Se", "Cd", "Se", "Cd", "Se", "Cd", "Se", "Cd", "Se", "Cd", "Se", "Cd", "Se", "Cd", "Se", "Cd", "Se", "Cd", "Se", "Cd", "Se", "Cd", "Se", "Cd", "Se", "Cd", "Se", "Cd", "Se", "Cd", "Se", "Cd", "Se", "Cd", "Se", "Cd", "Se", "Cd", "Cd", "Cd", "Se", "Se", "Se", "Cd", "Se", "Se", "Cd", "Cd", "Se", "Se", "Se", "Mo", "Mo", "Mo", "Mo", "Mo", "Mo", "Mo", "Mo", "Mo", "Mo", "B", "B", "B", "B", "B", "B", "B", "B", "B", "B", "B", "B", "B", "B", "B", "B", "B", "B", "B", "B", "Mo", "Mo", "Mo", "Mo", "Mo", "Mo", "Mo", "Mo", "Mo", "Mo", "Mo", "Mo", "Mo", "Mo", "Mo", "Mo", "Mo", "Mo", "Mo", "Mo", "B", "B", "B", "B", "B", "B", "B", "B", "B", "B", "B", "B", "B", "B", "B", "B", "B", "B", "B", "B", "Mo", "Mo", "Mo", "Mo", "Mo", "Mo", "Mo", "Mo", "Mo", "Mo"], "cartesian_positions_angstrom": [[-4.889, 8.559, -15.61], [-1.002, 6.42, -15.618], [-7.971, 7.841, -15.582], [-3.138, 2.88, -15.598], [2.069, 7.146, -15.585], [-1.886, 9.27, -15.593], [-5.772, 11.382, -15.575], [-0.137, 3.578, -15.55], [-2.735, 12.093, -15.574], [-4.012, 5.722, -15.551], [0.09, 8.204, -14.911], [-6.868, 9.62, -14.869], [0.966, 5.354, -14.861], [-5.978, 6.773, -14.845], [-0.773, 11.047, -14.847], [-4.7, 13.159, -14.824], [-3.817, 10.309, -14.815], [-1.237, 1.833, -14.749], [-2.09, 4.658, -14.763], [-2.922, 7.483, -14.755], [0.561, 6.797, -13.954], [-6.43, 8.196, -13.958], [-0.314, 9.625, -13.956], [1.411, 3.938, -13.838], [-5.609, 5.355, -13.816], [-4.257, 11.734, -13.848], [3.56, 7.501, -13.823], [-3.372, 8.874, -13.808], [-1.659, 3.252, -13.77], [-2.482, 6.091, -13.773], [-0.527, 5.036, -13.114], [-5.311, 9.928, -13.093], [-7.55, 6.448, -13.095], [-1.288, 7.853, -13.077], [2.505, 5.72, -13.075], [-3.635, 4.333, -13.07], [-2.308, 10.654, -13.074], [0.321, 2.17, -13.037], [-4.506, 7.105, -13.051], [1.572, 8.542, -12.974], [-6.416, 8.124, -11.426], [-0.479, 9.752, -11.403], [0.428, 6.668, -11.324], [-3.881, 10.521, -11.004], [-4.664, 13.027, -10.976], [-1.199, 1.642, -10.899], [-4.235, 5.722, -10.891], [1.289, 3.889, -10.875], [-1.817, 4.339, -10.616], [-2.767, 7.966, -10.579], [2.105, 4.256, -8.334], [-2.155, 11.394, -8.248], [-2.085, 7.187, -8.061], [-2.117, 4.501, -7.99], [2.186, 6.87, -8.102], [-6.467, 6.777, -7.692], [-0.025, 10.681, -6.922], [0.143, 8.005, -6.891], [-4.292, 10.69, -6.939], [-4.36, 8.027, -6.852], [0.019, 3.51, -6.868], [-0.016, 0.829, -6.952], [0.0, 7.088, -4.391], [0.0, 4.424, -4.391], [-4.346, 7.088, -4.391], [-4.346, 4.424, -4.391], [-4.346, 14.177, -4.391], [-4.346, 11.513, -4.391], [-2.173, 3.544, -3.136], [2.173, 7.968, -3.136], [-2.173, 10.633, -3.136], [-2.173, 7.968, -3.136], [-6.519, 10.633, -3.136], [-6.519, 7.968, -3.136], [2.173, 7.088, -0.627], [2.173, 4.424, -0.627], [-2.173, 7.088, -0.627], [-2.173, 4.424, -0.627], [-6.519, 7.088, -0.627], [-2.173, 11.513, -0.627], [0.0, 3.544, 0.627], [0.0, 0.879, 0.627], [0.0, 10.633, 0.627], [0.0, 7.968, 0.627], [-4.346, 10.633, 0.627], [-4.346, 7.968, 0.627], [-4.346, 14.177, 3.136], [-4.346, 11.513, 3.136], [0.0, 7.088, 3.136], [0.0, 4.424, 3.136], [-4.346, 7.088, 3.136], [-4.346, 4.424, 3.136], [-6.519, 10.633, 4.391], [-6.519, 7.968, 4.391], [-2.173, 3.544, 4.391], [2.173, 7.968, 4.391], [-2.173, 10.633, 4.391], [-2.173, 7.968, 4.391], [-6.572, 7.056, 6.845], [-2.266, 11.511, 6.863], [2.138, 7.144, 6.964], [2.074, 4.49, 6.888], [-2.096, 7.066, 6.881], [-1.963, 4.4, 6.982], [0.168, 3.429, 8.494], [-4.31, 3.714, 7.908], [-4.516, 10.604, 8.137], [-4.35, 7.945, 7.998], [-0.075, 8.159, 8.185], [0.031, 0.77, 8.216], [-1.257, 8.565, 10.549], [-4.644, 4.663, 10.543], [-3.36, 11.163, 10.531], [-7.572, 7.214, 10.598], [-4.142, 7.675, 10.611], [2.196, 3.196, 10.51], [-0.227, 5.52, 10.987], [-2.198, 2.088, 11.001], [0.104, 10.273, 12.637], [-3.025, 9.579, 12.64], [-5.156, 5.966, 12.715], [-0.483, 1.053, 12.775], [-3.865, 12.353, 12.715], [1.697, 4.556, 12.652], [-2.089, 6.687, 12.707], [-6.109, 8.846, 12.66], [0.903, 7.423, 12.747], [-1.284, 3.861, 12.783], [2.843, 6.316, 13.386], [-1.911, 11.306, 13.409], [-4.992, 10.598, 13.404], [-4.087, 7.777, 13.4], [-3.202, 4.942, 13.452], [-1.041, 8.499, 13.406], [-7.144, 7.058, 13.433], [-2.377, 2.099, 13.585], [0.662, 2.796, 13.443], [-0.181, 5.644, 13.563], [-5.413, 12.013, 14.377], [-1.489, 9.899, 14.361], [-3.668, 6.365, 14.391], [-6.708, 5.642, 14.399], [-4.538, 9.185, 14.356], [2.414, 7.744, 14.467], [-2.804, 3.524, 14.484], [-7.569, 8.465, 14.408], [-0.636, 7.08, 14.435], [0.257, 4.215, 14.455], [-4.757, 4.577, 15.181], [-3.446, 10.953, 15.178], [-4.328, 13.789, 15.202], [-2.576, 8.132, 15.183], [-5.612, 7.418, 15.201], [-6.49, 10.249, 15.18], [0.441, 8.828, 15.235], [1.338, 5.999, 15.231], [-0.818, 2.448, 15.238], [-1.716, 5.296, 15.237], [0.249, 4.226, 16.99], [-7.573, 8.476, 16.986], [-6.718, 5.644, 16.971], [-3.668, 6.353, 16.972], [-2.797, 3.513, 16.994], [2.426, 7.768, 16.989], [-5.396, 12.017, 16.977], [-4.53, 9.184, 16.969], [-1.503, 9.9, 16.975], [-0.633, 7.06, 16.994], [-0.837, 2.45, 17.755], [-4.317, 13.793, 17.749], [-3.449, 10.962, 17.737], [-4.757, 4.581, 17.731], [0.459, 8.836, 17.749], [1.338, 5.997, 17.751], [-6.484, 10.248, 17.734], [-5.62, 7.413, 17.726], [-2.582, 8.126, 17.736], [-1.712, 5.287, 17.757], [0.676, 2.808, 18.761], [-7.137, 7.057, 18.759], [-1.928, 11.316, 18.751], [-3.235, 4.936, 18.763], [-2.357, 2.094, 18.766], [2.861, 6.346, 18.762], [-4.968, 10.606, 18.752], [-4.1, 7.77, 18.743], [-1.064, 8.483, 18.763], [-0.194, 5.643, 18.767], [-1.276, 3.87, 19.511], [-0.406, 1.034, 19.512], [-3.876, 12.378, 19.51], [-5.189, 6.001, 19.49], [0.028, 10.258, 19.504], [0.897, 7.414, 19.495], [1.764, 4.576, 19.499], [-6.052, 8.829, 19.502], [-3.017, 9.544, 19.498], [-2.152, 6.706, 19.51]]}}, {"contact_face": "(001)", "contact_strains_percent": [1.8, -6.4], "area_angstrom2": 92.4, "formula": "B60Cd37Mo60Se41", "electron_barrier_eV": -0.1, "hole_barrier_eV": 1.52, "interface_energy_J_per_m2": 1.78, "rough_electron_barriers_at_the_semiconductors_upper_and_lower_faces_from_the_field_in_its_middle_eV": [-0.22, 0.02], "k_mesh": [4, 2, 1], "largest_force_eV_per_angstrom": 0.068, "relaxation_settled": true, "thickest_mixed_layer_angstrom": 0.0, "contact_atoms": 120, "contact_atoms_over_3.6_angstrom_from_the_semiconductors": 81, "structure_from_the_learned_potential": {"lattice_angstrom": [[0.0, 7.089, 0.0], [-13.038, 0.0, 0.0], [1.868, 3.007, 36.8]], "species": ["Mo", "Mo", "Mo", "Mo", "Mo", "Mo", "Mo", "Mo", "Mo", "Mo", "B", "B", "B", "B", "B", "B", "B", "B", "B", "B", "B", "B", "B", "B", "B", "B", "B", "B", "B", "B", "Mo", "Mo", "Mo", "Mo", "Mo", "Mo", "Mo", "Mo", "Mo", "Mo", "Se", "Se", "Se", "Se", "Se", "Cd", "Se", "Cd", "Cd", "Cd", "Cd", "Se", "Cd", "Se", "Se", "Cd", "Cd", "Se", "Cd", "Se", "Cd", "Se", "Cd", "Se", "Cd", "Se", "Cd", "Se", "Cd", "Se", "Cd", "Se", "Cd", "Se", "Cd", "Se", "Cd", "Se", "Cd", "Se", "Cd", "Se", "Cd", "Se", "Cd", "Se", "Cd", "Se", "Cd", "Se", "Cd", "Se", "Cd", "Se", "Cd", "Se", "Cd", "Se", "Cd", "Se", "Cd", "Se", "Cd", "Se", "Se", "Se", "Cd", "Se", "Cd", "Cd", "Cd", "Cd", "Cd", "Se", "Se", "Se", "Se", "Se", "Mo", "Mo", "Mo", "Mo", "Mo", "Mo", "Mo", "Mo", "Mo", "Mo", "B", "B", "B", "B", "B", "B", "B", "B", "B", "B", "B", "B", "B", "B", "B", "B", "B", "B", "B", "B", "Mo", "Mo", "Mo", "Mo", "Mo", "Mo", "Mo", "Mo", "Mo", "Mo", "Mo", "Mo", "Mo", "Mo", "Mo", "Mo", "Mo", "Mo", "Mo", "Mo", "B", "B", "B", "B", "B", "B", "B", "B", "B", "B", "B", "B", "B", "B", "B", "B", "B", "B", "B", "B", "Mo", "Mo", "Mo", "Mo", "Mo", "Mo", "Mo", "Mo", "Mo", "Mo"], "cartesian_positions_angstrom": [[-8.877, 6.677, -15.489], [-3.669, 2.391, -15.48], [-12.784, 0.96, -15.471], [-7.558, 3.801, -15.464], [-1.056, 3.838, -15.477], [-4.976, 5.243, -15.463], [-10.164, 2.388, -15.465], [-11.511, 5.256, -15.458], [-2.361, 6.647, -15.446], [-6.267, 0.984, -15.369], [-9.54, 4.532, -14.771], [-12.128, 3.107, -14.738], [-1.706, 1.692, -14.75], [-3.008, 4.521, -14.73], [-6.916, 5.966, -14.689], [-10.842, 0.261, -14.688], [-5.62, 3.08, -14.663], [-8.209, 1.699, -14.649], [-4.323, 0.264, -14.656], [-0.415, 5.965, -14.62], [-8.227, 5.242, -13.847], [-0.402, 2.399, -13.833], [-4.306, 3.802, -13.817], [-9.525, 0.969, -13.782], [-10.833, 3.824, -13.762], [-3.011, 1.001, -13.781], [-1.713, 5.234, -13.711], [-12.151, 6.659, -13.672], [-6.906, 2.39, -13.635], [-5.628, 6.652, -13.648], [-10.144, 5.917, -13.015], [-2.344, 3.118, -13.009], [-6.271, 4.525, -12.989], [-8.876, 3.166, -12.966], [-11.466, 1.707, -12.97], [-12.799, 4.477, -12.946], [-3.669, 5.902, -12.953], [-4.866, 1.693, -12.816], [-1.112, 0.363, -12.877], [-7.667, 0.256, -12.822], [-4.283, 3.919, -11.249], [-8.273, 5.304, -11.244], [-0.338, 2.313, -11.209], [-9.481, 1.47, -11.158], [-3.088, 0.437, -11.104], [-12.081, 6.691, -10.876], [-6.245, 0.826, -10.717], [-10.963, 4.037, -10.715], [-1.46, 5.137, -10.722], [-6.874, 3.234, -10.192], [-10.983, -0.074, -8.398], [-2.087, 4.461, -8.235], [-6.548, -0.084, -8.115], [-10.793, 4.268, -8.137], [-6.541, 4.376, -7.917], [-2.168, 7.066, -7.927], [-8.734, 3.352, -6.774], [-8.794, 0.734, -7.002], [-4.238, 3.57, -6.892], [-4.39, 0.908, -6.928], [-13.006, 3.568, -6.889], [-13.024, 0.915, -6.886], [-4.346, 7.088, -4.391], [-4.346, 4.424, -4.391], [-13.038, 7.088, -4.391], [-13.038, 4.424, -4.391], [-8.692, 7.088, -4.391], [-8.692, 4.424, -4.391], [-6.519, 3.544, -3.136], [-6.519, 0.879, -3.136], [-2.173, 3.544, -3.136], [-2.173, 0.879, -3.136], [-10.865, 3.544, -3.136], [-10.865, 0.879, -3.136], [-2.173, 7.088, -0.627], [-2.173, 4.424, -0.627], [-10.865, 7.088, -0.627], [-10.865, 4.424, -0.627], [-6.519, 7.088, -0.627], [-6.519, 4.424, -0.627], [-4.346, 3.544, 0.627], [-4.346, 0.879, 0.627], [-13.038, 3.544, 0.627], [-13.038, 0.879, 0.627], [-8.692, 3.544, 0.627], [-8.692, 0.879, 0.627], [-13.038, 7.088, 3.136], [-13.038, 4.424, 3.136], [-8.692, 7.088, 3.136], [-8.692, 4.424, 3.136], [-4.346, 7.088, 3.136], [-4.346, 4.424, 3.136], [-2.173, 3.544, 4.391], [-2.173, 0.879, 4.391], [-10.865, 3.544, 4.391], [-10.865, 0.879, 4.391], [-6.519, 3.544, 4.391], [-6.519, 0.879, 4.391], [-10.844, 6.994, 6.775], [-10.907, 4.35, 7.002], [-6.624, 7.148, 6.913], [-6.51, 4.486, 6.956], [-2.056, 6.949, 6.823], [-2.11, 4.306, 6.99], [-4.299, 0.932, 7.851], [-8.827, 1.001, 8.062], [-13.017, 3.232, 8.178], [-12.941, 0.593, 8.155], [-4.349, 3.584, 8.172], [-8.67, 3.687, 8.226], [-4.4, 0.389, 10.321], [-11.993, 6.549, 10.44], [-9.834, 1.283, 10.524], [-1.679, 6.025, 10.817], [-8.37, 5.217, 10.854], [-7.084, 1.981, 10.84], [-0.466, 2.736, 10.936], [-4.378, 3.975, 10.954], [-8.843, 3.288, 12.584], [-13.004, 4.706, 12.59], [-3.688, 6.038, 12.606], [-10.204, 6.114, 12.613], [-5.114, 1.95, 12.619], [-11.642, 1.881, 12.646], [-1.133, 0.509, 12.68], [-7.669, 0.402, 12.685], [-6.348, 4.694, 12.701], [-2.466, 3.288, 12.726], [-10.925, 3.997, 13.297], [-5.694, 6.8, 13.357], [-3.113, 1.176, 13.367], [-12.225, 6.821, 13.383], [-9.622, 1.168, 13.389], [-8.305, 5.4, 13.506], [-1.811, 5.4, 13.525], [-7.002, 2.584, 13.527], [-0.507, 2.589, 13.534], [-4.408, 3.994, 13.557], [-4.405, 0.444, 14.293], [-10.923, 0.448, 14.331], [-9.638, 4.688, 14.354], [-12.21, 3.306, 14.369], [-0.495, 6.147, 14.391], [-8.316, 1.838, 14.399], [-7.004, 6.109, 14.421], [-1.808, 1.872, 14.439], [-5.712, 3.293, 14.48], [-3.102, 4.691, 14.486], [-11.58, 5.415, 15.096], [-10.264, 2.579, 15.101], [-2.46, 6.855, 15.145], [-6.349, 1.126, 15.146], [-5.057, 5.442, 15.177], [-8.986, 6.823, 15.164], [-7.683, 3.99, 15.173], [-12.86, 1.161, 15.172], [-3.754, 2.545, 15.184], [-1.128, 4.004, 15.183], [-12.217, 3.286, 16.989], [-10.922, 0.447, 16.991], [-9.627, 4.702, 16.989], [-1.794, 1.863, 16.997], [-0.487, 6.128, 16.988], [-5.71, 3.28, 16.997], [-4.404, 0.446, 17.012], [-3.097, 4.703, 16.999], [-8.318, 1.854, 16.984], [-7.014, 6.122, 16.995], [-1.139, 3.992, 17.744], [-12.876, 1.16, 17.741], [-11.576, 5.412, 17.739], [-3.751, 2.574, 17.747], [-2.444, 6.825, 17.744], [-7.668, 3.989, 17.738], [-6.363, 1.155, 17.746], [-5.057, 5.406, 17.742], [-10.268, 2.57, 17.731], [-8.969, 6.822, 17.745], [-0.492, 2.577, 18.759], [-12.224, 6.826, 18.753], [-10.922, 3.991, 18.754], [-3.099, 1.152, 18.765], [-1.791, 5.408, 18.757], [-7.013, 2.57, 18.753], [-5.709, 6.828, 18.764], [-4.401, 3.988, 18.758], [-9.619, 1.152, 18.752], [-8.312, 5.405, 18.758], [-12.873, 4.696, 19.502], [-11.573, 1.867, 19.494], [-10.268, 6.115, 19.503], [-2.45, 3.28, 19.51], [-1.141, 0.45, 19.506], [-6.351, 4.695, 19.503], [-5.054, 1.872, 19.507], [-3.75, 6.107, 19.503], [-8.969, 3.28, 19.496], [-7.665, 0.447, 19.509]]}, "structure_relaxed_in_r2scan": {"lattice_angstrom": [[0.0, 7.089, 0.0], [-13.038, 0.0, 0.0], [1.832, 3.01, 36.859]], "species": ["Mo", "Mo", "Mo", "Mo", "Mo", "Mo", "Mo", "Mo", "Mo", "Mo", "B", "B", "B", "B", "B", "B", "B", "B", "B", "B", "B", "B", "B", "B", "B", "B", "B", "B", "B", "B", "Mo", "Mo", "Mo", "Mo", "Mo", "Mo", "Mo", "Mo", "Mo", "Mo", "Se", "Se", "Se", "Se", "Se", "Cd", "Se", "Cd", "Cd", "Cd", "Cd", "Se", "Cd", "Se", "Se", "Cd", "Cd", "Se", "Cd", "Se", "Cd", "Se", "Cd", "Se", "Cd", "Se", "Cd", "Se", "Cd", "Se", "Cd", "Se", "Cd", "Se", "Cd", "Se", "Cd", "Se", "Cd", "Se", "Cd", "Se", "Cd", "Se", "Cd", "Se", "Cd", "Se", "Cd", "Se", "Cd", "Se", "Cd", "Se", "Cd", "Se", "Cd", "Se", "Cd", "Se", "Cd", "Se", "Cd", "Se", "Se", "Se", "Cd", "Se", "Cd", "Cd", "Cd", "Cd", "Cd", "Se", "Se", "Se", "Se", "Se", "Mo", "Mo", "Mo", "Mo", "Mo", "Mo", "Mo", "Mo", "Mo", "Mo", "B", "B", "B", "B", "B", "B", "B", "B", "B", "B", "B", "B", "B", "B", "B", "B", "B", "B", "B", "B", "Mo", "Mo", "Mo", "Mo", "Mo", "Mo", "Mo", "Mo", "Mo", "Mo", "Mo", "Mo", "Mo", "Mo", "Mo", "Mo", "Mo", "Mo", "Mo", "Mo", "B", "B", "B", "B", "B", "B", "B", "B", "B", "B", "B", "B", "B", "B", "B", "B", "B", "B", "B", "B", "Mo", "Mo", "Mo", "Mo", "Mo", "Mo", "Mo", "Mo", "Mo", "Mo"], "cartesian_positions_angstrom": [[-8.855, 6.665, -15.578], [-3.632, 2.398, -15.578], [-12.751, 0.961, -15.577], [-7.532, 3.807, -15.578], [-1.03, 3.832, -15.555], [-4.944, 5.242, -15.567], [-10.145, 2.378, -15.533], [-11.474, 5.259, -15.541], [-2.325, 6.65, -15.511], [-6.24, 0.983, -15.521], [-9.506, 4.516, -14.82], [-12.1, 3.113, -14.814], [-1.676, 1.675, -14.804], [-2.978, 4.545, -14.77], [-6.89, 5.956, -14.776], [-10.817, 0.273, -14.724], [-5.596, 3.093, -14.768], [-8.19, 1.683, -14.734], [-4.287, 0.276, -14.76], [-0.369, 5.962, -14.697], [-8.189, 5.203, -13.908], [-0.363, 2.389, -13.908], [-4.287, 3.823, -13.889], [-9.48, 0.96, -13.778], [-10.806, 3.834, -13.807], [-3.003, 1.006, -13.796], [-1.674, 5.24, -13.747], [-12.113, 6.654, -13.71], [-6.9, 2.395, -13.759], [-5.575, 6.637, -13.778], [-10.113, 5.911, -13.093], [-2.312, 3.1, -13.104], [-6.255, 4.518, -13.074], [-8.861, 3.116, -13.08], [-11.447, 1.742, -13.037], [-12.758, 4.478, -13.036], [-3.622, 5.958, -13.024], [-4.949, 1.699, -13.034], [-1.077, 0.31, -13.017], [-7.508, 0.236, -13.0], [-4.251, 3.859, -11.402], [-8.317, 5.59, -11.26], [-0.411, 2.53, -11.313], [-9.846, 2.074, -10.89], [-2.709, 0.08, -10.872], [-11.893, 6.969, -10.883], [-6.145, 0.87, -10.81], [-11.083, 4.359, -10.481], [-1.096, 5.146, -10.53], [-7.166, 3.198, -10.408], [-11.023, 0.025, -8.247], [-2.166, 4.288, -8.18], [-6.606, -0.122, -8.258], [-10.87, 4.434, -7.836], [-6.56, 4.326, -8.108], [-2.298, 6.927, -7.997], [-8.695, 3.405, -6.821], [-8.752, 0.774, -6.978], [-4.355, 3.48, -6.893], [-4.478, 0.823, -6.928], [-13.097, 3.49, -6.848], [-13.179, 0.854, -6.876], [-4.346, 7.088, -4.391], [-4.346, 4.424, -4.391], [-13.038, 7.088, -4.391], [-13.038, 4.424, -4.391], [-8.692, 7.088, -4.391], [-8.692, 4.424, -4.391], [-6.519, 3.544, -3.136], [-6.519, 0.879, -3.136], [-2.173, 3.544, -3.136], [-2.173, 0.879, -3.136], [-10.865, 3.544, -3.136], [-10.865, 0.879, -3.136], [-2.173, 7.088, -0.627], [-2.173, 4.424, -0.627], [-10.865, 7.088, -0.627], [-10.865, 4.424, -0.627], [-6.519, 7.088, -0.627], [-6.519, 4.424, -0.627], [-4.346, 3.544, 0.627], [-4.346, 0.879, 0.627], [-13.038, 3.544, 0.627], [-13.038, 0.879, 0.627], [-8.692, 3.544, 0.627], [-8.692, 0.879, 0.627], [-13.038, 7.088, 3.136], [-13.038, 4.424, 3.136], [-8.692, 7.088, 3.136], [-8.692, 4.424, 3.136], [-4.346, 7.088, 3.136], [-4.346, 4.424, 3.136], [-2.173, 3.544, 4.391], [-2.173, 0.879, 4.391], [-10.865, 3.544, 4.391], [-10.865, 0.879, 4.391], [-6.519, 3.544, 4.391], [-6.519, 0.879, 4.391], [-10.852, 6.98, 6.791], [-10.885, 4.344, 6.978], [-6.63, 7.155, 6.937], [-6.539, 4.491, 6.937], [-2.005, 6.978, 6.846], [-2.125, 4.342, 6.962], [-4.266, 0.984, 7.711], [-8.839, 0.982, 8.058], [-13.027, 3.323, 8.185], [-12.915, 0.661, 8.162], [-4.376, 3.608, 8.17], [-8.665, 3.651, 8.305], [-4.316, 0.354, 10.208], [-12.074, 6.63, 10.518], [-9.672, 1.285, 10.622], [-1.927, 6.359, 10.641], [-8.454, 4.904, 10.801], [-6.697, 1.37, 10.581], [-0.381, 2.924, 10.913], [-4.419, 3.96, 10.972], [-8.968, 3.32, 12.734], [-12.909, 4.679, 12.704], [-3.702, 6.052, 12.624], [-10.217, 6.097, 12.667], [-5.101, 1.9, 12.628], [-11.638, 1.884, 12.7], [-1.159, 0.441, 12.747], [-7.646, 0.48, 12.751], [-6.383, 4.688, 12.702], [-2.448, 3.289, 12.73], [-10.935, 4.002, 13.405], [-5.681, 6.795, 13.361], [-3.132, 1.174, 13.366], [-12.215, 6.81, 13.399], [-9.634, 1.179, 13.418], [-8.307, 5.435, 13.514], [-1.79, 5.39, 13.493], [-7.027, 2.59, 13.458], [-0.513, 2.559, 13.545], [-4.41, 3.989, 13.55], [-4.407, 0.437, 14.315], [-10.925, 0.447, 14.377], [-9.631, 4.696, 14.415], [-12.224, 3.292, 14.425], [-0.485, 6.136, 14.419], [-8.328, 1.856, 14.425], [-6.999, 6.128, 14.416], [-1.821, 1.855, 14.437], [-5.721, 3.28, 14.438], [-3.099, 4.693, 14.468], [-11.577, 5.426, 15.17], [-10.282, 2.564, 15.186], [-2.469, 6.846, 15.167], [-6.346, 1.139, 15.164], [-5.062, 5.423, 15.209], [-8.981, 6.827, 15.217], [-7.668, 3.988, 15.208], [-12.874, 1.149, 15.22], [-3.758, 2.557, 15.216], [-1.143, 3.996, 15.227], [-12.231, 3.285, 16.992], [-10.926, 0.451, 16.995], [-9.623, 4.699, 16.99], [-1.799, 1.865, 16.997], [-0.494, 6.127, 16.982], [-5.71, 3.282, 16.991], [-4.408, 0.448, 16.99], [-3.104, 4.699, 16.99], [-8.32, 1.858, 16.98], [-7.019, 6.123, 16.994], [-1.145, 3.996, 17.748], [-12.881, 1.16, 17.749], [-11.578, 5.414, 17.741], [-3.756, 2.575, 17.744], [-2.453, 6.828, 17.737], [-7.668, 3.992, 17.742], [-6.363, 1.156, 17.734], [-5.061, 5.407, 17.741], [-10.275, 2.571, 17.743], [-8.975, 6.823, 17.749], [-0.498, 2.578, 18.769], [-12.229, 6.828, 18.762], [-10.925, 3.996, 18.754], [-3.104, 1.159, 18.765], [-1.799, 5.412, 18.754], [-7.013, 2.572, 18.754], [-5.713, 6.829, 18.76], [-4.408, 3.991, 18.762], [-9.625, 1.157, 18.763], [-8.319, 5.407, 18.765], [-12.88, 4.709, 19.51], [-11.579, 1.868, 19.521], [-10.275, 6.118, 19.514], [-2.453, 3.288, 19.519], [-1.152, 0.448, 19.511], [-6.36, 4.698, 19.522], [-5.064, 1.867, 19.51], [-3.752, 6.116, 19.506], [-8.97, 3.28, 19.51], [-7.668, 0.451, 19.508]]}}], "notes_on_the_results": {"notes": ["in cells 1 and 2 the two interfaces together are rich in the semiconductor's anions, as the search could choose among a face's endings and add atoms; a real contact with fewer to draw on could have another barrier", "at electron barriers under 0.16 eV the Fermi level is inside r²SCAN's own conduction band, whose electrons may hold the barrier up", "the search could add or remove atoms at the chemical potentials given, as if from a reservoir, and the interface energy includes what that gained; had the two crystals been their only source, with pure elements left over, the same cells would give 2.07 J/m², or less if those elements reacted in turn", "the calculated gap is 0.2 to 0.4 eV narrower than the measured one"]}, "run_times": ["structure search with the learned potential PET-MAD, 2 runs (198 atoms): 1,673 to 1,766 s each on 16 vCPUs (AMD EPYC).", "r²SCAN relaxation in our DFT code, 2 runs (198 atoms): 664 to 675 s each on 16 vCPUs (AMD EPYC).", "r²SCAN single point in our DFT code (198 atoms): 278 s on 60 vCPUs (AMD EPYC).", "r²SCAN single point in our DFT code (198 atoms): 149 s on 60 vCPUs (AMD EPYC)."]}